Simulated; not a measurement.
{"material": "amorphous C₅₆Si₂₆H₁₈ at 2.434 g/cm³", "family": "covalent amorphous films", "design": {"base": "C", "second": "H", "second_percent": 18, "third": "Si", "third_percent": 26, "fourth": null, "fourth_percent": 0, "packing": 94}, "nominal_atomic_percent": {"C": 56.0, "H": 18.0, "Si": 26.0}, "method": "One cell of this glass, which learned potentials quenched from the melt and DFT then relaxed. One cell's values scatter about the glass's. Springs hindered gas molecules from forming while it was hot, and where there is Si they also hinder any O from bonding to C or H. The density is an input. So fast a quench leaves far more dangling bonds than a real film has, and the composition may really crystallise or unmix. VASP then calculated the cells in r²SCAN+rVV10 at one k-point, without spin. A cell counts as relaxed if no force is over 0.15 eV/Å. A learned potential proposes how the ions follow a strain or a field, and directions in which it slides are pinned. That can leave one cell's modulus a fifth too high. The moduli are Voigt's averages, an upper bound. Neighbours are counted within 0.4 Å of the sum of their covalent radii but not across four-membered rings, and their means are over the atoms other than hydrogen. The mean bond length averages each kind of bond's median, and leaves out bonds to hydrogen. The formation energy is from the elements' crystals and molecules, whose runs had their own cutoff and k-meshes, with no correction. The electrons' responses are plain r²SCAN's. The spectrum is of independent electrons on a finer mesh, with the empty bands raised by HSE06's shift. The index is at 633 nm, from ε∞ in a finite field, with that spectrum's dispersion. A defect's absorption can pull a cell's index below √ε∞.", "check_against_measurements": {"summary": "Against measurements on deposited films, at their measured densities, this method's mean error, and its root-mean-square error in a change, were: Young's modulus 15% high and 31% (9 cases, and 4 with no value); index 31% high and 76% (10 cases, and 7 with no value); dielectric constant κ 4% low and 23% (13 cases, and 1 with no value). Over amorphous materials of all sorts, they were 1% high and 2% for 50 bond lengths, and 1% high and 13% for 53 coordination numbers. The index did no better than predicting no change. No formation energy or thermal conductivity was compared.", "properties": {"Young's modulus": {"bar": "missed, with an error in a change of 31%, against a bar of 22% and 143% for predicting no change", "least_change_taken_as_resolved": "37%"}, "dielectric constant κ": {"bar": "missed, with an error in a change of 23%, against a bar of 15% and 40% for predicting no change", "least_change_taken_as_resolved": "27%"}, "mean bond length": {"bar": "missed, with an error in a change of 2.7% among films, against a bar of 2% and 22% for predicting no change", "least_change_taken_as_resolved": "4%"}, "mean coordination number": {"bar": "missed, with an error in a change of 13% (15% among films), against a bar of 10% and 69% for predicting no change", "least_change_taken_as_resolved": "17%"}}, "failed": {"refractive index": "an error in a change of 76%, against a bar of 3.5% and 18% for predicting no change"}}, "atoms_in_the_cell": {"C": 63, "H": 20, "Si": 29}, "density_g_per_cm3": 2.434, "youngs_modulus_gpa": 214.71, "mean_coordination": 3.783, "mean_bond_length_angstrom": 1.789, "formation_energy_ev_per_atom": 0.269, "pressure_gpa": 0.682, "bulk_modulus_gpa": 122.271, "shear_modulus_gpa": 88.919, "failures": [], "structure_from_the_learned_potential": {"cubic_cell_side_angstrom": 10.278, "positions_angstrom": {"C": [[3.599, 9.67, 9.887], [0.902, 9.197, 7.96], [5.162, 5.868, 9.773], [7.827, 5.382, 8.468], [7.102, 8.428, 9.016], [0.92, 9.501, 9.293], [1.921, 5.699, 9.806], [3.377, 6.106, 6.457], [4.471, 1.632, 0.034], [5.463, 0.541, 6.737], [0.175, 6.585, 3.71], [2.175, 7.914, 2.917], [7.753, 0.566, 3.685], [2.822, 4.652, 9.318], [10.087, 3.105, 2.924], [10.105, 2.155, 5.868], [2.071, 1.35, 3.809], [0.652, 6.83, 1.328], [3.02, 3.868, 2.224], [4.129, 6.818, 0.168], [2.701, 1.084, 5.233], [4.494, 8.82, 4.664], [4.284, 4.532, 9.448], [3.299, 2.997, 7.693], [0.843, 5.711, 8.602], [4.749, 5.755, 3.86], [6.048, 6.946, 6.738], [4.822, 3.249, 5.202], [7.413, 8.085, 4.992], [5.809, 3.66, 1.823], [1.961, 4.019, 4.954], [3.931, 6.065, 1.524], [1.474, 5.528, 1.001], [1.622, 7.938, 1.674], [3.602, 0.644, 0.352], [3.442, 9.08, 7.255], [4.658, 3.782, 8.139], [3.989, 9.817, 8.459], [7.354, 2.771, 7.114], [1.063, 4.441, 7.837], [2.699, 5.266, 1.803], [9.077, 4.562, 5.499], [7.33, 6.819, 4.143], [8.656, 8.18, 8.927], [2.276, 3.898, 8.298], [6.587, 8.586, 0.152], [6.83, 8.062, 6.221], [0.092, 9.504, 4.699], [6.255, 5.741, 4.587], [1.97, 8.518, 7.176], [4.784, 6.696, 2.689], [4.954, 0.549, 8.191], [2.798, 6.969, 9.632], [7.456, 4.297, 9.592], [1.573, 7.068, 4.059], [6.261, 5.59, 6.08], [8.405, 10.214, 6.707], [10.039, 6.536, 2.444], [7.416, 1.95, 4.284], [5.369, 1.469, 9.201], [9.618, 1.706, 8.915], [7.346, 8.252, 1.239], [9.736, 7.233, 6.477]], "H": [[9.763, 4.014, 2.416], [5.567, 8.958, 4.511], [8.415, 0.657, 2.817], [6.69, 4.822, 4.165], [2.907, 0.765, 1.175], [8.329, 3.742, 9.93], [9.906, 2.267, 2.237], [6.862, 2.484, 3.514], [9.153, 8.616, 9.789], [0.345, 9.383, 3.637], [9.043, 6.186, 2.194], [0.8, 4.672, 1.056], [2.18, 0.571, 3.057], [8.433, 8.255, 1.15], [3.209, 2.015, 8.168], [4.61, 5.22, 1.378], [6.844, 0.11, 3.285], [9.454, 2.686, 9.356], [0.067, 7.06, 0.434], [6.522, 2.834, 1.782]], "Si": [[2.296, 6.758, 7.829], [4.689, 3.957, 3.373], [9.387, 6.487, 8.287], [9.098, 6.298, 4.937], [4.74, 4.702, 6.525], [4.376, 7.66, 6.236], [3.98, 8.366, 2.954], [1.679, 3.084, 3.318], [4.28, 3.293, 0.8], [6.325, 2.962, 8.616], [9.04, 2.931, 4.507], [9.436, 8.876, 7.418], [6.403, 6.665, 8.546], [4.762, 8.589, 0.64], [8.504, 9.647, 4.913], [3.147, 2.768, 5.797], [3.965, 10.169, 5.795], [6.813, 9.544, 7.305], [2.136, 8.59, 0.003], [7.713, 4.556, 6.767], [6.534, 5.097, 0.766], [0.937, 8.068, 5.598], [0.472, 3.912, 6.138], [0.122, 0.707, 10.129], [2.811, 5.713, 4.745], [6.722, 6.924, 2.345], [0.867, 0.853, 5.138], [6.235, 2.072, 5.804], [8.922, 1.638, 7.242]]}}, "structure_relaxed_by_dft": {"cubic_cell_side_angstrom": 10.278, "positions_angstrom": {"C": [[3.61, 9.669, 9.866], [0.894, 9.187, 7.976], [5.148, 5.846, 9.774], [7.827, 5.387, 8.484], [7.073, 8.443, 9.006], [0.887, 9.484, 9.313], [1.943, 5.656, 9.808], [3.389, 6.098, 6.456], [4.481, 1.632, 0.037], [5.462, 0.537, 6.737], [0.188, 6.617, 3.709], [2.175, 7.942, 2.915], [7.743, 0.585, 3.647], [2.822, 4.599, 9.334], [10.055, 3.107, 2.925], [10.099, 2.16, 5.869], [2.044, 1.342, 3.803], [0.671, 6.825, 1.319], [3.015, 3.859, 2.227], [4.129, 6.799, 0.163], [2.684, 1.08, 5.251], [4.486, 8.81, 4.675], [4.304, 4.495, 9.462], [3.31, 2.988, 7.667], [0.864, 5.69, 8.618], [4.753, 5.763, 3.867], [6.069, 6.957, 6.722], [4.827, 3.257, 5.184], [7.408, 8.099, 4.976], [5.798, 3.656, 1.82], [1.958, 4.029, 4.939], [3.948, 6.073, 1.549], [1.484, 5.526, 1.048], [1.622, 7.957, 1.671], [3.68, 0.583, 0.393], [3.448, 9.07, 7.275], [4.658, 3.756, 8.134], [3.982, 9.818, 8.459], [7.354, 2.782, 7.118], [1.076, 4.426, 7.827], [2.681, 5.295, 1.89], [9.083, 4.576, 5.5], [7.336, 6.824, 4.147], [8.622, 8.204, 8.916], [2.282, 3.878, 8.282], [6.585, 8.605, 0.148], [6.868, 8.062, 6.223], [0.087, 9.504, 4.707], [6.258, 5.739, 4.578], [1.98, 8.497, 7.201], [4.766, 6.716, 2.686], [4.941, 0.568, 8.18], [2.813, 6.942, 9.636], [7.472, 4.315, 9.614], [1.585, 7.097, 4.059], [6.27, 5.596, 6.074], [8.392, 10.242, 6.686], [10.045, 6.569, 2.442], [7.396, 1.957, 4.276], [5.35, 1.487, 9.188], [9.587, 1.706, 8.929], [7.348, 8.242, 1.222], [9.748, 7.23, 6.493]], "H": [[9.727, 4.019, 2.415], [5.577, 8.932, 4.577], [8.405, 0.694, 2.773], [6.711, 4.818, 4.163], [3.08, 0.633, 1.298], [8.339, 3.748, 9.958], [9.873, 2.269, 2.235], [6.851, 2.522, 3.518], [9.112, 8.697, 9.753], [0.349, 9.375, 3.647], [9.029, 6.262, 2.205], [0.812, 4.664, 1.093], [2.175, 0.55, 3.064], [8.425, 8.128, 1.061], [3.211, 1.978, 8.099], [4.596, 5.233, 1.38], [6.833, 0.118, 3.244], [9.46, 2.701, 9.359], [0.084, 7.039, 0.415], [6.485, 2.803, 1.745]], "Si": [[2.323, 6.762, 7.835], [4.691, 3.966, 3.367], [9.396, 6.493, 8.308], [9.111, 6.319, 4.947], [4.746, 4.705, 6.522], [4.385, 7.657, 6.222], [3.969, 8.389, 2.965], [1.657, 3.085, 3.302], [4.253, 3.296, 0.784], [6.352, 2.974, 8.63], [9.026, 2.939, 4.512], [9.424, 8.91, 7.402], [6.386, 6.664, 8.543], [4.769, 8.567, 0.633], [8.491, 9.667, 4.886], [3.143, 2.777, 5.762], [3.951, 10.161, 5.797], [6.818, 9.544, 7.303], [2.127, 8.574, 10.273], [7.721, 4.566, 6.768], [6.535, 5.093, 0.787], [0.946, 8.076, 5.613], [0.471, 3.912, 6.125], [0.13, 0.735, 10.166], [2.808, 5.722, 4.712], [6.72, 6.926, 2.353], [0.861, 0.85, 5.14], [6.237, 2.082, 5.81], [8.916, 1.655, 7.244]]}}, "run_times": ["melt and quenches on learned NEPs in LAMMPS, and an anneal on PET-MAD-S 1.6, 6 runs (111 to 112 atoms): 5,021 to 5,201 s each on 4 vCPUs (AMD EPYC).", "r²SCAN+rVV10 relaxation in VASP, 6 runs (111 to 112 atoms): 362 to 1,076 s each on 16 vCPUs (AMD EPYC, Intel Xeon).", "r²SCAN response to a field in VASP, with no result, 2 runs: 37 to 61 s each on 16 vCPUs (AMD EPYC, Intel Xeon).", "r²SCAN+rVV10 elastic constants in VASP, 6 runs (111 to 112 atoms): 378 to 847 s each on 16 vCPUs (AMD EPYC, Intel Xeon).", "HSE06 levels in VASP, 4 runs (111 to 112 atoms): 63 to 601 s each on 16 vCPUs (AMD EPYC).", "r²SCAN optical spectrum in VASP, 4 runs (111 to 112 atoms): 245 to 519 s each on 16 vCPUs (AMD EPYC, Intel Xeon).", "r²SCAN response to a field in VASP, 2 runs (111 to 112 atoms): 1,367 to 1,619 s each on 16 vCPUs (AMD EPYC, Intel Xeon).", "r²SCAN+rVV10 force constants in VASP, 2 runs (111 to 112 atoms): 621 to 799 s each on 16 vCPUs (AMD EPYC)."]}